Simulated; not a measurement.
{"formula": "Mn3Co", "space_group": "P-1", "property": "magnetic ground state among collinear orders", "method": {"name": "r²SCAN", "program": "dft", "known_error": "On metals of V to Ni other than oxides and halides in our tests, it told rightly whether a magnet has a net moment or is an antiferromagnet in 82 of 96, made strong magnets' net moments 14% too large on average, and gave moments to 13 of 22 that have no magnetic order. Its competing phases and elements may have used any of our builds. Put on one zero, their energies agreed within 0.13 meV per atom in nine of ten, but about one magnetic run in fifty ended in another state."}, "notes": ["The moments are spins alone, and a site's is that within a sphere whose radius is about 0.4 of its atom's shortest bond.", "A label such as Mn5 counts that element's sites, in the structure's order.", "r²SCAN puts the magnetic metals Cr, Fe and Co too low in energy beside many of their compounds, so one that has been made can seem unstable, most of all where that element is among its competing phases.", "Plain r²SCAN's moments in the antiferromagnetic metals that we tested were about right where the measured ones are large, but 1 to 2 μB too high where those are about 2 μB or less. Plain r²SCAN also gives moments, small or large, to many metals that have no magnetic order.", "r²SCAN's large moments on Mn made several metals' volumes over 5% too large in our tests."], "caution": "Some of these results are doubtful; see the notes after them.", "values": {"magnetic_order": "antiferromagnetic", "kind_of_order_is_decided_in_this_method": true, "net_moment_μB_per_formula_unit": 0.0, "site_moments_μB": {"Mn5": [3.52, -3.52], "Mn4": [3.44, -3.44], "Mn6": [3.44, -3.44], "Mn2": [3.45, -3.45], "Mn3": [3.42, -3.42], "Mn1": [3.6, -3.6], "Co2": [1.62, -1.62], "Co1": [1.6, -1.6]}, "list_of_orders": [{"order": "the ground state's order (spins opposed in none of the Co1–Mn6 pairs at 2.53 Å, all of the Mn5–Mn6 pairs at 2.53 Å, none of the Co2–Mn4 pairs at 2.54 Å, none of the Co2–Mn5 pairs at 2.55 Å and all of the Mn1–Mn3 pairs at 2.57 Å)", "energy_meV_per_magnetic_atom": -232}, {"order": "spins opposed in none of the Co1–Mn6 pairs at 2.53 Å, all of the Mn5–Mn6 pairs at 2.53 Å, none of the Co2–Mn4 pairs at 2.54 Å, all of the Co2–Mn5 pairs at 2.55 Å and none of the Mn1–Mn3 pairs at 2.57 Å", "energy_meV_per_magnetic_atom": -102}, {"order": "spins opposed in none of the Co1–Mn6 pairs at 2.53 Å, none of the Mn5–Mn6 pairs at 2.53 Å, none of the Co2–Mn4 pairs at 2.54 Å, none of the Co2–Mn5 pairs at 2.55 Å and all of the Mn1–Mn3 pairs at 2.57 Å", "energy_meV_per_magnetic_atom": -88}, {"order": "spins opposed in all of the Co1–Mn6 pairs at 2.53 Å, all of the Mn5–Mn6 pairs at 2.53 Å, none of the Co2–Mn4 pairs at 2.54 Å, none of the Co2–Mn5 pairs at 2.55 Å and none of the Mn1–Mn3 pairs at 2.57 Å", "energy_meV_per_magnetic_atom": -44}, {"order": "parallel spins", "energy_meV_per_magnetic_atom": 0}]}, "structure": {"cell": {"a": 5.133, "b": 5.135, "c": 6.533, "alpha": 100.81, "beta": 93.08, "gamma": 111.86}, "sites": [["Mn", "1a", 0, 0, 0], ["Mn", "1c", 0, 0.5, 0], ["Mn", "1d", 0.5, 0, 0], ["Mn", "2i", 0.1632, 0.1756, 0.6665], ["Mn", "2i", 0.3392, 0.8253, 0.3345], ["Mn", "2i", 0.3423, 0.332, 0.33], ["Co", "1e", 0.5, 0.5, 0], ["Co", "2i", 0.1626, 0.6703, 0.6675]], "relaxed_in": "r²SCAN", "starting_structure": "a calculated one from the Open Quantum Materials Database"}, "ground_state": {"method": "r²SCAN", "program": "dft", "energy_above_hull_meV_per_atom": 96}, "notes_on_the_results": {"notes": ["By their coarse meshes of k-points, the list's energies can be several meV off.", "The crystal's relaxation moved far from the starting structure.", "The crystal's relaxation began in space group P1 with 12 atoms in the primitive cell, and ended within 0.03 Å of the higher symmetry of space group P-1.", "Another structure of this formula, one from the Materials Project in space group Cmcm, lies 32 meV per atom below the crystal.", "Spins are opposed in all of the Mn5–Mn6 pairs at 2.53 Å and in none of the Co2–Mn4 pairs at 2.54 Å.", "This is the lowest state found from 66 collinear starts. The list's distances and energies, per Mn or Co atom, are from rougher runs with fewer k-points, on one structure close to the final one. With the two compared states relaxed and with the full k-points, this state lies 58 meV per Mn or Co atom below the state that parallel spins led to. Some spins of a parallel start turned over by themselves, so there is no relaxed parallel state to compare with. The list leaves out further states, from −45 up."]}}